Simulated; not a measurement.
{"formula": "MgCN2", "space_group": "R-3m", "property": "point defect", "of": {"defect": "interstitial N"}, "method": {"name": "DD-RSH-CAM supercell at one k-point, with the atoms held where r²SCAN left them after a search in PBEsol, and corrected for its size", "program": "VASP 6.6.1, with our DFT code for the band gap and the permittivities, and pydefect 0.10.1 for the correction", "known_error": "This sort of defect wasn't checked systematically, but donors' levels deeper than 0.1 eV were 0.4 eV from measured ones on average, and anion vacancies' 0.2 eV."}, "notes": ["Charges from +1 to −3 were calculated, in a supercell of 60 atoms whose images lie 9.5 Å apart. There, at one mean-value k-point, away from Γ, VASP relaxed 16 defect structures with PBEsol, and then, with r²SCAN, the best at each charge that the defect held. A relaxation stops, often at its first step in the second functional, once it is predicted to gain under 4 meV more in the first or 8 meV in the second, and that gain is counted. One that runs out of steps may have up to 50 meV left. The size correction (after Kumagai and Oba) uses a static permittivity of 6.1 to 12.1 by axis.", "Each charge's spin was chosen in PBEsol, at a k-point that splits degenerate levels, so a higher one may be the true one. Only its likeliest places were calculated, so a lower one may have been missed. Only the nearest neighbours are listed, so longer bonds may be left out.", "The remaining notes are on the crystal's structure and ground state.", "The gap in r²SCAN is typically 20 to 30% too narrow, by our tests."], "caution": "Some of these results are doubtful; see the notes after them.", "structure": {"cell": {"a": 3.264, "c": 14.125}, "sites": [["Mg", "3a", 0, 0, 0], ["C", "3b", 0, 0, 0.5], ["N", "6c", 0, 0, 0.4134]], "relaxed_in": "r²SCAN", "starting_structure": "a calculated one from the Materials Project"}, "values": {"host_band_gap_eV": 6.73, "stable_charges": [1, 0, -1, -3], "transition_levels": [{"charges": "+1/0", "above_valence_band_eV": 0.84, "below_conduction_band_eV": 5.89}, {"charges": "0/-1", "above_valence_band_eV": 3.51, "below_conduction_band_eV": 3.22}, {"charges": "-1/-3", "above_valence_band_eV": 4.77, "below_conduction_band_eV": 1.96}]}, "ground_state": {"method": "r²SCAN", "program": "our DFT code", "energy_above_hull_meV_per_atom": 0, "magnetic_order": "none"}, "notes_on_the_results": {"notes": ["VASP then ran DD-RSH-CAM on five of the defect's structures and on the perfect cell, with the atoms held. Those are the states that were stable in r²SCAN or might become so, and the hybrid hasn't tested any other charge. The valence-band top is the perfect cell's highest level, moved by r²SCAN's step from its k-point to the true top, and the gap of 6.7 eV is DD-RSH-CAM's by our DFT code. DD-RSH-CAM's share of exact exchange falls from 100% at short range to 31% at long range, which is the inverse of the crystal's electronic permittivity, and is half way between at 0.3 Å.", "As the Fermi level rises through the gap, the defect's charge goes from +1 to 0, then −1, then −3. (+1/0) lies 0.84 eV above the valence-band top and 5.89 eV below the conduction-band bottom. (0/−1) lies 3.51 eV above the valence-band top and 3.22 eV below the conduction-band bottom. (−1/−3) lies 4.77 eV above the valence-band top and 1.96 eV below the conduction-band bottom. It takes more than one electron at once (negative U), and there the charge −2 lies 0.44 eV higher.", "Counting from the valence-band top, the study from r²SCAN's energies, in HSE06's gap of 5.1 eV, has (+1/0) at 0.32 eV; (0/−1) at 2.46 eV; (−1/−3) at 3.99 eV. That puts (+1/0) 4.76 eV, (0/−1) 2.63 eV and (−1/−3) 1.10 eV below HSE06's conduction-band bottom.", "At a charge of −3, it has 3 C at 1.49 Å and 1 Mg at 2.02 Å. At a charge of −1, it has 1 C at 1.38 Å, 1 N at 1.68 Å and 2 Mg at 2.04 to 2.09 Å, and one N atom has moved 1.0 Å away from it. At a charge of 0, with one unpaired electron and 85% of the atoms' spin on two N, it has 1 C at 1.34 Å, 1 N at 1.45 Å and 1 Mg at 2.01 Å. At a charge of +1, it has 1 N at 1.34 Å and 1 C at 1.39 Å.", "At a charge of +1, DD-RSH-CAM leaves a force of 3.3 eV/Å, net of any in the perfect cell, on an atom, so that state might gain up to some tenths of an eV by relaxing.", "In the study in r²SCAN, the last hole at a charge of +1 is bound hardly more deeply, if at all, than one that traps itself in the perfect crystal, which gains 0.18 eV with its self-interaction avoided. So it may belong or pass to the host, and that charge may not be stable.", "The remaining notes are on the crystal's structure and ground state.", "Learned potentials relaxed some other structures of this formula and put them higher, and DFT didn't calculate them, so one may still be lower."]}, "run_times": {"this_property": ["Our DFT code, r²SCAN DFPT permittivity and Born charges with their ground state (4 atoms, 196 k-points, 196-point k-mesh for the density and further k-points of its own for the field's response): 6 s on 4 vCPUs (AMD EPYC).", "Our DFT code, RPA@r²SCAN dielectric matrix at one q-point with its ground state (4 atoms, 16 k-points, 390 empty bands, 150 eV screening cutoff): 3 s on 4 vCPUs (AMD EPYC).", "Our DFT code, DD-RSH-CAM single point (4 atoms, 108 k-points): 3 s on 16 vCPUs (AMD EPYC).", "Our DFT code, DD-RSH-CAM's screened stand-in single point with band energies (4 atoms, 108 k-points, bands at 3 k-points): 7 s on 16 vCPUs (AMD EPYC).", "Our DFT code, r²SCAN single point (4 atoms, 196 k-points): 2 s on 4 vCPUs (AMD EPYC).", "Our DFT code, HSE06 single point with band energies (4 atoms, 108 k-points, bands at 3 k-points): 5 s on 16 vCPUs (AMD EPYC).", "Our DFT code, r²SCAN single point with band energies (4 atoms, 392 k-points, bands at 4 k-points): 2 s on 4 vCPUs (AMD EPYC).", "Our DFT code, r²SCAN DFPT Γ-point phonons, permittivity and Born charges with their ground state (4 atoms, 196 k-points, 196-point k-mesh for the density and further k-points of its own for the field's response): 5 s on 4 vCPUs (AMD EPYC).", "pydefect, finite-size charge corrections, 22 runs: 2 to 3 s each on 4 vCPUs (AMD EPYC), summing to 47 s.", "Its runs, timed or not, include those on the perfect crystal, and the semilocal search for the defect's structures."]}}